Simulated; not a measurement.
{"material": "amorphous Sr₀.₅Ti₀.₅O₀.₉₁N₀.₃₉ on GaN", "family": "amorphous insulators on GaN and silicon carbide", "design": {"channel": "GaN", "host": "Ti", "guest": "Sr", "share": 0.5, "nitrogen": 0.3}, "what": "one periodic stack of amorphous Sr₀.₅Ti₀.₅O₀.₉₁N₀.₃₉ and GaN(0001), with two interfaces", "formula": "Ga120Sr25Ti25H18N142O51", "method": "Quenched from the melt with the learned potential PET-MAD, and partly relaxed in r²SCAN with the channel's inner planes held. The barriers use this stack's line-up, HSE06 edges for the channel, and dielectric-dependent PBE0 edges for the vibrating glass. The channel is two mirrored halves, whose backs are capped with hydrogen and face each other across a gap.", "check_against_measurements": {"summary": "Barriers for holes were compared with 18 photoemission values from three groups, mostly of simple oxides on GaN. A change of insulator within one group's values was 0.63 eV off, against 1.03 eV for predicting no change, but among the metal oxides alone it was hardly better than predicting no change. Barriers for electrons failed the same check (1.6 eV off, no better than no change), and oxynitrides, the interface's own dipole and the other properties are unchecked.", "properties": {"barrier for holes": {"bar": "missed, with an error in a change of 0.63 eV, where 0.5 was allowed and predicting no change gives 1.03", "least_change_taken_as_resolved": "0.65 eV"}}, "failed": {"barrier for electrons": "an error in a change of 1.63 eV, against a bar of 0.50 and 1.60 for predicting no change"}}, "known_limit": "Against 12 measured cases on GaN and SiC, ten of this method's conduction edges were within about 0.8 eV, as often high as low. MgO's was about 3 eV too low, and that of an oxide of Al and Ti 1.5 eV too high. So a change in the barrier for electrons between insulators was no better than predicting none.", "caveats": ["By our own rule, a cell is partly crystallised if its cations' strongest Bragg peak is over half a perfect crystal's. Glassy ones have 0.15 to 0.4 of it, and some lie between.", "The hybrid's gaps of these glasses can miss those of real films by about 2 eV either way. Silica's is 9.9 eV against a measured 8.9 (Afanas'ev and Stesmans, 2000), and MgO's barriers on GaN are 2.3 eV for holes and 0.1 for electrons, against a measured 1.2 and 2.8 (Supardan and colleagues, 2019)."], "against_photoemission": "This very pair wasn't compared. In the check's TiO₂ on GaN, the insulator's conduction edge over the channel's valence edge is 0.53 eV above one group's measured value, and the barrier for holes is 0.34 eV above one group's measured value. Nitrogen moves the valence edge, and this design may miss by another amount.", "quench_ps": 13.8, "partly_crystallised": false, "strongest_bragg_peak_of_the_cations": 0.17, "barriers_ev": {"electrons": 1.639, "holes": -0.643}, "r2scan_gap_at_one_k_point_ev": 0.623, "largest_force_left_ev_angstrom": 0.332, "structure_from_learned_potential": {"lattice_angstrom": [[9.567, 5.524, 0.0], [-9.567, 5.524, 0.0], [0.0, 0.0, 49.877]], "sites_fractional": [["Ga", 0.0108, 0.5073, 0.5633], ["Ga", 0.1645, 0.8396, 0.5622], ["Ga", 0.973, 0.9879, 0.563], ["Ga", 0.1653, 0.3338, 0.563], ["Ga", 0.3388, 0.6735, 0.5635], ["Ga", 0.3313, 0.1759, 0.5646], ["Ga", 0.5053, 0.5131, 0.5643], ["Ga", 0.6936, 0.8436, 0.5647], ["Ga", 0.4965, 0.9968, 0.5626], ["Ga", 0.6678, 0.3394, 0.5536], ["Ga", 0.8351, 0.6695, 0.5625], ["Ga", 0.8332, 0.1764, 0.5596], ["N", 0.1729, 0.6757, 0.5495], ["N", 0.3339, 0.0081, 0.5508], ["N", 0.157, 0.1611, 0.5518], ["N", 0.3318, 0.5018, 0.5508], ["N", 0.5116, 0.8362, 0.5516], ["N", 0.4991, 0.3399, 0.55], ["N", 0.6722, 0.6709, 0.5492], ["N", 0.8304, 0.0138, 0.5462], ["N", 0.6597, 0.1671, 0.549], ["N", 0.84, 0.5025, 0.5492], ["N", 0.9982, 0.8348, 0.5489], ["N", 0.0044, 0.3407, 0.5491], ["Ga", 0.1681, 0.6681, 0.5106], ["Ga", 0.3332, 0.0012, 0.511], ["Ga", 0.1641, 0.165, 0.5115], ["Ga", 0.3329, 0.5005, 0.5111], ["Ga", 0.5026, 0.8332, 0.5115], ["Ga", 0.4968, 0.334, 0.5099], ["Ga", 0.6673, 0.6675, 0.5106], ["Ga", 0.8328, 0.0005, 0.5089], ["Ga", 0.6657, 0.1642, 0.5092], ["Ga", 0.8372, 0.5032, 0.5095], ["Ga", 0.0, 0.8338, 0.5103], ["Ga", 0.0014, 0.3346, 0.5102], ["N", 0.0, 0.5, 0.4976], ["N", 0.1667, 0.8333, 0.4976], ["N", 0.0, 0.0, 0.4976], ["N", 0.1667, 0.3333, 0.4976], ["N", 0.3333, 0.6667, 0.4976], ["N", 0.3333, 0.1667, 0.4976], ["N", 0.5, 0.5, 0.4976], ["N", 0.6667, 0.8333, 0.4976], ["N", 0.5, 0.0, 0.4976], ["N", 0.6667, 0.3333, 0.4976], ["N", 0.8333, 0.6667, 0.4976], ["N", 0.8333, 0.1667, 0.4976], ["Ga", 0.0, 0.5, 0.4584], ["Ga", 0.1667, 0.8333, 0.4584], ["Ga", 0.0, 0.0, 0.4584], ["Ga", 0.1667, 0.3333, 0.4584], ["Ga", 0.3333, 0.6667, 0.4584], ["Ga", 0.3333, 0.1667, 0.4584], ["Ga", 0.5, 0.5, 0.4584], ["Ga", 0.6667, 0.8333, 0.4584], ["Ga", 0.5, 0.0, 0.4584], ["Ga", 0.6667, 0.3333, 0.4584], ["Ga", 0.8333, 0.6667, 0.4584], ["Ga", 0.8333, 0.1667, 0.4584], ["N", 0.1667, 0.6667, 0.4456], ["N", 0.3333, 1.0, 0.4456], ["N", 0.1667, 0.1667, 0.4456], ["N", 0.3333, 0.5, 0.4456], ["N", 0.5, 0.8333, 0.4456], ["N", 0.5, 0.3333, 0.4456], ["N", 0.6667, 0.6667, 0.4456], ["N", 0.8333, 1.0, 0.4456], ["N", 0.6667, 0.1667, 0.4456], ["N", 0.8333, 0.5, 0.4456], ["N", 0.0, 0.8333, 0.4456], ["N", 1.0, 0.3333, 0.4456], ["Ga", 0.1667, 0.6667, 0.4063], ["Ga", 0.3333, 1.0, 0.4063], ["Ga", 0.1667, 0.1667, 0.4063], ["Ga", 0.3333, 0.5, 0.4063], ["Ga", 0.5, 0.8333, 0.4063], ["Ga", 0.5, 0.3333, 0.4063], ["Ga", 0.6667, 0.6667, 0.4063], ["Ga", 0.8333, 1.0, 0.4063], ["Ga", 0.6667, 0.1667, 0.4063], ["Ga", 0.8333, 0.5, 0.4063], ["Ga", 0.0, 0.8333, 0.4063], ["Ga", 1.0, 0.3333, 0.4063], ["N", 0.0, 0.5, 0.3935], ["N", 0.1667, 0.8333, 0.3935], ["N", 0.0, 0.0, 0.3935], ["N", 0.1667, 0.3333, 0.3935], ["N", 0.3333, 0.6667, 0.3935], ["N", 0.3333, 0.1667, 0.3935], ["N", 0.5, 0.5, 0.3935], ["N", 0.6667, 0.8333, 0.3935], ["N", 0.5, 0.0, 0.3935], ["N", 0.6667, 0.3333, 0.3935], ["N", 0.8333, 0.6667, 0.3935], ["N", 0.8333, 0.1667, 0.3935], ["Ga", 0.0, 0.5, 0.3542], ["Ga", 0.1667, 0.8333, 0.3542], ["Ga", 0.0, 0.0, 0.3542], ["Ga", 0.1667, 0.3333, 0.3542], ["Ga", 0.3333, 0.6667, 0.3542], ["Ga", 0.3333, 0.1667, 0.3542], ["Ga", 0.5, 0.5, 0.3542], ["Ga", 0.6667, 0.8333, 0.3542], ["Ga", 0.5, 0.0, 0.3542], ["Ga", 0.6667, 0.3333, 0.3542], ["Ga", 0.8333, 0.6667, 0.3542], ["Ga", 0.8333, 0.1667, 0.3542], ["N", 0.1667, 0.6667, 0.3414], ["N", 0.3333, 1.0, 0.3414], ["N", 0.1667, 0.1667, 0.3414], ["N", 0.3333, 0.5, 0.3414], ["N", 0.5, 0.8333, 0.3414], ["N", 0.5, 0.3333, 0.3414], ["N", 0.6667, 0.6667, 0.3414], ["N", 0.8333, 1.0, 0.3414], ["N", 0.6667, 0.1667, 0.3414], ["N", 0.8333, 0.5, 0.3414], ["N", 0.0, 0.8333, 0.3414], ["N", 1.0, 0.3333, 0.3414], ["H", 0.3333, 1.0, 0.321], ["H", 0.1667, 0.1667, 0.321], ["H", 0.3333, 0.5, 0.321], ["H", 0.5, 0.8333, 0.321], ["H", 0.6667, 0.6667, 0.321], ["H", 0.6667, 0.1667, 0.321], ["H", 0.8333, 0.5, 0.321], ["H", 0.0, 0.8333, 0.321], ["H", 1.0, 0.3333, 0.321], ["Ga", 1.0, 0.5011, 1.0], ["Ga", 0.1676, 0.8338, 0.0073], ["Ga", 0.0057, 0.0026, 0.9999], ["Ga", 0.167, 0.3323, 0.9992], ["Ga", 0.3307, 0.6685, 0.9967], ["Ga", 0.3352, 0.17, 0.9993], ["Ga", 0.497, 0.5004, 0.0081], ["Ga", 0.6594, 0.8297, 1.0], ["Ga", 0.5013, 0.0003, 0.9995], ["Ga", 0.668, 0.3351, 0.9994], ["Ga", 0.8326, 0.6662, 0.9974], ["Ga", 0.8349, 0.1695, 0.0011], ["N", 0.1656, 0.6655, 0.0131], ["N", 0.3354, 0.0022, 0.0128], ["N", 0.1694, 0.1668, 0.0138], ["N", 0.3312, 0.5041, 0.0129], ["N", 0.4959, 0.8332, 0.0129], ["N", 0.5016, 0.3346, 0.0135], ["N", 0.6671, 0.6676, 0.0129], ["N", 0.8329, 0.9975, 0.0113], ["N", 0.6652, 0.1664, 0.0131], ["N", 0.8332, 0.5021, 0.0126], ["N", 0.9984, 0.8322, 0.0126], ["N", 0.0027, 0.3358, 0.0132], ["Ga", 0.1666, 0.6644, 0.0527], ["Ga", 0.3357, 0.0021, 0.0528], ["Ga", 0.1672, 0.167, 0.0522], ["Ga", 0.3306, 0.5006, 0.0526], ["Ga", 0.4989, 0.833, 0.0518], ["Ga", 0.5005, 0.3317, 0.053], ["Ga", 0.669, 0.6689, 0.0527], ["Ga", 0.8334, 0.9999, 0.0516], ["Ga", 0.6666, 0.1666, 0.0521], ["Ga", 0.8334, 0.5004, 0.0516], ["Ga", 0.998, 0.8332, 0.0526], ["Ga", 0.0006, 0.3337, 0.0521], ["N", 0.0, 0.5, 0.0649], ["N", 0.1667, 0.8333, 0.0649], ["N", 0.0, 0.0, 0.0649], ["N", 0.1667, 0.3333, 0.0649], ["N", 0.3333, 0.6667, 0.0649], ["N", 0.3333, 0.1667, 0.0649], ["N", 0.5, 0.5, 0.0649], ["N", 0.6667, 0.8333, 0.0649], ["N", 0.5, 0.0, 0.0649], ["N", 0.6667, 0.3333, 0.0649], ["N", 0.8333, 0.6667, 0.0649], ["N", 0.8333, 0.1667, 0.0649], ["Ga", 0.0, 0.5, 0.1041], ["Ga", 0.1667, 0.8333, 0.1041], ["Ga", 0.0, 0.0, 0.1041], ["Ga", 0.1667, 0.3333, 0.1041], ["Ga", 0.3333, 0.6667, 0.1041], ["Ga", 0.3333, 0.1667, 0.1041], ["Ga", 0.5, 0.5, 0.1041], ["Ga", 0.6667, 0.8333, 0.1041], ["Ga", 0.5, 0.0, 0.1041], ["Ga", 0.6667, 0.3333, 0.1041], ["Ga", 0.8333, 0.6667, 0.1041], ["Ga", 0.8333, 0.1667, 0.1041], ["N", 0.1667, 0.6667, 0.117], ["N", 0.3333, 1.0, 0.117], ["N", 0.1667, 0.1667, 0.117], ["N", 0.3333, 0.5, 0.117], ["N", 0.5, 0.8333, 0.117], ["N", 0.5, 0.3333, 0.117], ["N", 0.6667, 0.6667, 0.117], ["N", 0.8333, 1.0, 0.117], ["N", 0.6667, 0.1667, 0.117], ["N", 0.8333, 0.5, 0.117], ["N", 0.0, 0.8333, 0.117], ["N", 1.0, 0.3333, 0.117], ["Ga", 0.1667, 0.6667, 0.1562], ["Ga", 0.3333, 1.0, 0.1562], ["Ga", 0.1667, 0.1667, 0.1562], ["Ga", 0.3333, 0.5, 0.1562], ["Ga", 0.5, 0.8333, 0.1562], ["Ga", 0.5, 0.3333, 0.1562], ["Ga", 0.6667, 0.6667, 0.1562], ["Ga", 0.8333, 1.0, 0.1562], ["Ga", 0.6667, 0.1667, 0.1562], ["Ga", 0.8333, 0.5, 0.1562], ["Ga", 0.0, 0.8333, 0.1562], ["Ga", 1.0, 0.3333, 0.1562], ["N", 0.0, 0.5, 0.169], ["N", 0.1667, 0.8333, 0.169], ["N", 0.0, 0.0, 0.169], ["N", 0.1667, 0.3333, 0.169], ["N", 0.3333, 0.6667, 0.169], ["N", 0.3333, 0.1667, 0.169], ["N", 0.5, 0.5, 0.169], ["N", 0.6667, 0.8333, 0.169], ["N", 0.5, 0.0, 0.169], ["N", 0.6667, 0.3333, 0.169], ["N", 0.8333, 0.6667, 0.169], ["N", 0.8333, 0.1667, 0.169], ["Ga", 0.0, 0.5, 0.2083], ["Ga", 0.1667, 0.8333, 0.2083], ["Ga", 0.0, 0.0, 0.2083], ["Ga", 0.1667, 0.3333, 0.2083], ["Ga", 0.3333, 0.6667, 0.2083], ["Ga", 0.3333, 0.1667, 0.2083], ["Ga", 0.5, 0.5, 0.2083], ["Ga", 0.6667, 0.8333, 0.2083], ["Ga", 0.5, 0.0, 0.2083], ["Ga", 0.6667, 0.3333, 0.2083], ["Ga", 0.8333, 0.6667, 0.2083], ["Ga", 0.8333, 0.1667, 0.2083], ["N", 0.1667, 0.6667, 0.2211], ["N", 0.3333, 1.0, 0.2211], ["N", 0.1667, 0.1667, 0.2211], ["N", 0.3333, 0.5, 0.2211], ["N", 0.5, 0.8333, 0.2211], ["N", 0.5, 0.3333, 0.2211], ["N", 0.6667, 0.6667, 0.2211], ["N", 0.8333, 1.0, 0.2211], ["N", 0.6667, 0.1667, 0.2211], ["N", 0.8333, 0.5, 0.2211], ["N", 0.0, 0.8333, 0.2211], ["N", 1.0, 0.3333, 0.2211], ["H", 0.3333, 1.0, 0.2416], ["H", 0.1667, 0.1667, 0.2416], ["H", 0.3333, 0.5, 0.2416], ["H", 0.5, 0.8333, 0.2416], ["H", 0.6667, 0.6667, 0.2416], ["H", 0.6667, 0.1667, 0.2416], ["H", 0.8333, 0.5, 0.2416], ["H", 0.0, 0.8333, 0.2416], ["H", 1.0, 0.3333, 0.2416], ["N", 0.1473, 0.8375, 0.601], ["O", 0.9576, 0.669, 0.6514], ["Ti", 0.5046, 0.17, 0.9457], ["N", 0.6763, 0.1638, 0.6575], ["O", 0.9917, 0.4968, 0.9625], ["O", 0.6267, 0.5954, 0.8116], ["Sr", 0.1838, 0.8957, 0.6822], ["O", 0.3995, 0.7336, 0.714], ["O", 0.2517, 0.5539, 0.8808], ["O", 0.0333, 0.0133, 0.9629], ["Sr", 0.3943, 0.3195, 0.8807], ["N", 0.6624, 0.3522, 0.8549], ["Sr", 0.4627, 0.7459, 0.6704], ["O", 0.3665, 0.6058, 0.7598], ["O", 0.5266, 0.9194, 0.7753], ["Sr", 0.407, 0.988, 0.8792], ["Sr", 0.6015, 0.1516, 0.7575], ["O", 0.486, 0.9913, 0.6003], ["Sr", 0.1192, 0.3727, 0.8466], ["Ti", 0.2353, 0.6237, 0.7296], ["Ti", 0.5357, 0.9064, 0.8105], ["Ti", 0.9267, 0.2292, 0.7328], ["O", 0.1531, 0.4552, 0.7993], ["O", 0.879, 0.6201, 0.7754], ["Ti", 0.6982, 0.2145, 0.8401], ["N", 0.8432, 0.9051, 0.5941], ["O", 0.1433, 0.3237, 0.6017], ["N", 0.6575, 0.3553, 0.7899], ["Ti", 0.9573, 0.9922, 0.7401], ["Sr", 0.9223, 0.4354, 0.7886], ["O", 0.3731, 0.1695, 0.7624], ["Ti", 0.0136, 0.5594, 0.6715], ["N", 0.5235, 0.5436, 0.6008], ["N", 0.5242, 0.2194, 0.9099], ["O", 0.8033, 0.0572, 0.7478], ["N", 0.1845, 0.3194, 0.9628], ["Ti", 0.1228, 0.9989, 0.8385], ["O", 0.8399, 0.1877, 0.9641], ["Sr", 0.785, 0.6207, 0.8534], ["Sr", 0.9257, 0.0898, 0.7995], ["N", 0.3554, 0.1786, 0.9616], ["O", 0.7153, 0.8616, 0.6599], ["N", 0.6672, 0.3262, 0.9612], ["Sr", 0.8677, 0.5603, 0.7289], ["O", 0.8434, 0.4273, 0.6852], ["Ti", 0.2208, 0.5768, 0.6268], ["O", 0.1717, 0.4452, 0.7207], ["N", 0.7015, 0.1549, 0.8741], ["N", 0.4037, 0.7113, 0.8174], ["Sr", 0.6191, 0.5139, 0.9367], ["Sr", 0.0806, 0.8424, 0.7824], ["O", 0.8844, 0.8918, 0.905], ["Sr", 0.5514, 0.275, 0.6859], ["Ti", 0.19, 0.1754, 0.9485], ["Ti", 0.4866, 0.5992, 0.8315], ["Ti", 0.6876, 0.5266, 0.7819], ["O", 0.8369, 0.8843, 0.7113], ["Sr", 0.742, 0.9428, 0.8692], ["N", 0.8546, 0.3359, 0.7424], ["Sr", 0.1788, 0.4756, 0.9295], ["O", 0.9303, 0.1664, 0.6409], ["N", 0.2336, 0.7234, 0.6469], ["Sr", 0.0982, 0.0459, 0.6206], ["Ti", 0.4356, 0.6465, 0.891], ["O", 0.7735, 0.5234, 0.9009], ["Sr", 0.6169, 0.7884, 0.7489], ["Ti", 0.0587, 0.0127, 0.8923], ["Ti", 0.9835, 0.3123, 0.6163], ["Ti", 0.2972, 0.1075, 0.7303], ["Sr", 0.9711, 0.7186, 0.9243], ["N", 0.5163, 0.3958, 0.6471], ["O", 0.4272, 0.5146, 0.9142], ["O", 0.3242, 0.5104, 0.6453], ["Ti", 0.3123, 0.8784, 0.62], ["O", 0.1424, 0.9095, 0.8955], ["O", 0.7031, 0.9369, 0.8207], ["N", 0.0157, 0.0577, 0.8585], ["N", 0.5699, 0.6678, 0.8642], ["Ti", 0.8492, 0.2568, 0.6696], ["O", 0.1104, 0.9576, 0.7313], ["Sr", 0.5535, 0.2202, 0.6203], ["O", 0.4029, 0.0549, 0.7123], ["O", 0.5223, 0.0555, 0.8261], ["Ti", 0.4763, 0.8243, 0.9456], ["O", 0.6096, 0.5365, 0.7495], ["O", 0.3011, 0.0989, 0.8534], ["O", 0.8226, 0.2194, 0.596], ["O", 0.3269, 0.2584, 0.7103], ["O", 0.8224, 0.6774, 0.9617], ["O", 0.1637, 0.1851, 0.9114], ["O", 0.4994, 0.0021, 0.961], ["O", 0.1482, 0.075, 0.8055], ["Ti", 0.7022, 0.3183, 0.8907], ["Ti", 0.8726, 0.9862, 0.68], ["Sr", 0.3267, 0.3789, 0.7523], ["O", 0.8915, 0.892, 0.7687], ["Sr", 0.7065, 1.0, 0.6215], ["N", 0.9068, 0.1628, 0.6955], ["O", 0.0686, 0.184, 0.7492], ["O", 0.3373, 0.7007, 0.6007], ["O", 0.1726, 0.6731, 0.7639], ["N", 0.0414, 0.5152, 0.602], ["Sr", 0.7186, 0.6597, 0.6329], ["Sr", 0.827, 0.9895, 0.9412], ["Sr", 0.4233, 0.2328, 0.8134], ["O", 0.8754, 0.2677, 0.8247], ["O", 0.0405, 0.0124, 0.6684], ["O", 0.3269, 0.0127, 0.6421], ["O", 0.8752, 0.3449, 0.9143], ["N", 0.3175, 0.6849, 0.9598], ["N", 0.4931, 0.8245, 0.9083], ["Sr", 0.1782, 0.3131, 0.6811], ["O", 0.1056, 0.6529, 0.7039], ["N", 0.0317, 0.4279, 0.6511], ["Ti", 0.2775, 0.6248, 0.7881], ["O", 0.6273, 0.8181, 0.9633], ["Ti", 0.8398, 0.3397, 0.9488], ["Ti", 0.4016, 0.405, 0.6224], ["Ti", 0.009, 0.6603, 0.6152], ["O", 0.8517, 0.626, 0.5982], ["O", 0.3398, 0.2217, 0.6011], ["O", 0.0293, 0.8103, 0.8316], ["O", 0.3596, 0.4127, 0.8365]]}, "structure_after_r2scan": {"lattice_angstrom": [[9.567, 5.524, 0.0], [-9.567, 5.524, 0.0], [0.0, 0.0, 49.877]], "sites_fractional": [["Ga", 0.0088, 0.5019, 0.5638], ["Ga", 0.1653, 0.8344, 0.5631], ["Ga", 0.9733, 0.9858, 0.5626], ["Ga", 0.1645, 0.3305, 0.5631], ["Ga", 0.3385, 0.6687, 0.5632], ["Ga", 0.3301, 0.17, 0.5647], ["Ga", 0.5049, 0.5071, 0.5651], ["Ga", 0.6934, 0.8403, 0.5641], ["Ga", 0.4971, 0.9922, 0.5625], ["Ga", 0.6675, 0.338, 0.5545], ["Ga", 0.8356, 0.67, 0.564], ["Ga", 0.8314, 0.172, 0.5601], ["N", 0.1722, 0.6708, 0.5497], ["N", 0.3339, 0.0031, 0.5509], ["N", 0.1575, 0.1586, 0.5517], ["N", 0.3324, 0.498, 0.5508], ["N", 0.5106, 0.8319, 0.551], ["N", 0.4972, 0.3349, 0.5499], ["N", 0.6711, 0.6663, 0.5494], ["N", 0.8301, 0.0113, 0.546], ["N", 0.6594, 0.1651, 0.5492], ["N", 0.8396, 0.5014, 0.5496], ["N", 0.0001, 0.8324, 0.5493], ["N", 0.0025, 0.336, 0.5491], ["Ga", 0.1678, 0.6676, 0.5109], ["Ga", 0.3329, 0.0005, 0.5113], ["Ga", 0.1643, 0.1648, 0.5117], ["Ga", 0.3332, 0.5, 0.5113], ["Ga", 0.5025, 0.8326, 0.5114], ["Ga", 0.4969, 0.3337, 0.5102], ["Ga", 0.6674, 0.6669, 0.5109], ["Ga", 0.8328, 0.0006, 0.5088], ["Ga", 0.6655, 0.1642, 0.5095], ["Ga", 0.8371, 0.5032, 0.5101], ["Ga", 0.0002, 0.8332, 0.5107], ["Ga", 0.0011, 0.3343, 0.5104], ["N", 0.0, 0.5, 0.4976], ["N", 0.1667, 0.8333, 0.4976], ["N", 0.0, 0.0, 0.4976], ["N", 0.1667, 0.3333, 0.4976], ["N", 0.3333, 0.6667, 0.4976], ["N", 0.3333, 0.1667, 0.4976], ["N", 0.5, 0.5, 0.4976], ["N", 0.6667, 0.8333, 0.4976], ["N", 0.5, 0.0, 0.4976], ["N", 0.6667, 0.3333, 0.4976], ["N", 0.8333, 0.6667, 0.4976], ["N", 0.8333, 0.1667, 0.4976], ["Ga", 0.0, 0.5, 0.4584], ["Ga", 0.1667, 0.8333, 0.4584], ["Ga", 0.0, 0.0, 0.4584], ["Ga", 0.1667, 0.3333, 0.4584], ["Ga", 0.3333, 0.6667, 0.4584], ["Ga", 0.3333, 0.1667, 0.4584], ["Ga", 0.5, 0.5, 0.4584], ["Ga", 0.6667, 0.8333, 0.4584], ["Ga", 0.5, 0.0, 0.4584], ["Ga", 0.6667, 0.3333, 0.4584], ["Ga", 0.8333, 0.6667, 0.4584], ["Ga", 0.8333, 0.1667, 0.4584], ["N", 0.1667, 0.6667, 0.4456], ["N", 0.3333, 1.0, 0.4456], ["N", 0.1667, 0.1667, 0.4456], ["N", 0.3333, 0.5, 0.4456], ["N", 0.5, 0.8333, 0.4456], ["N", 0.5, 0.3333, 0.4456], ["N", 0.6667, 0.6667, 0.4456], ["N", 0.8333, 1.0, 0.4456], ["N", 0.6667, 0.1667, 0.4456], ["N", 0.8333, 0.5, 0.4456], ["N", 0.0, 0.8333, 0.4456], ["N", 1.0, 0.3333, 0.4456], ["Ga", 0.1667, 0.6667, 0.4063], ["Ga", 0.3333, 1.0, 0.4063], ["Ga", 0.1667, 0.1667, 0.4063], ["Ga", 0.3333, 0.5, 0.4063], ["Ga", 0.5, 0.8333, 0.4063], ["Ga", 0.5, 0.3333, 0.4063], ["Ga", 0.6667, 0.6667, 0.4063], ["Ga", 0.8333, 1.0, 0.4063], ["Ga", 0.6667, 0.1667, 0.4063], ["Ga", 0.8333, 0.5, 0.4063], ["Ga", 0.0, 0.8333, 0.4063], ["Ga", 1.0, 0.3333, 0.4063], ["N", 0.0, 0.5, 0.3935], ["N", 0.1667, 0.8333, 0.3935], ["N", 0.0, 0.0, 0.3935], ["N", 0.1667, 0.3333, 0.3935], ["N", 0.3333, 0.6667, 0.3935], ["N", 0.3333, 0.1667, 0.3935], ["N", 0.5, 0.5, 0.3935], ["N", 0.6667, 0.8333, 0.3935], ["N", 0.5, 0.0, 0.3935], ["N", 0.6667, 0.3333, 0.3935], ["N", 0.8333, 0.6667, 0.3935], ["N", 0.8333, 0.1667, 0.3935], ["Ga", 0.0, 0.5, 0.3542], ["Ga", 0.1667, 0.8333, 0.3542], ["Ga", 0.0, 0.0, 0.3542], ["Ga", 0.1667, 0.3333, 0.3542], ["Ga", 0.3333, 0.6667, 0.3542], ["Ga", 0.3333, 0.1667, 0.3542], ["Ga", 0.5, 0.5, 0.3542], ["Ga", 0.6667, 0.8333, 0.3542], ["Ga", 0.5, 0.0, 0.3542], ["Ga", 0.6667, 0.3333, 0.3542], ["Ga", 0.8333, 0.6667, 0.3542], ["Ga", 0.8333, 0.1667, 0.3542], ["N", 0.1667, 0.6667, 0.3414], ["N", 0.3333, 1.0, 0.3414], ["N", 0.1667, 0.1667, 0.3414], ["N", 0.3333, 0.5, 0.3414], ["N", 0.5, 0.8333, 0.3414], ["N", 0.5, 0.3333, 0.3414], ["N", 0.6667, 0.6667, 0.3414], ["N", 0.8333, 1.0, 0.3414], ["N", 0.6667, 0.1667, 0.3414], ["N", 0.8333, 0.5, 0.3414], ["N", 0.0, 0.8333, 0.3414], ["N", 1.0, 0.3333, 0.3414], ["H", 0.3333, 1.0, 0.321], ["H", 0.1667, 0.1667, 0.321], ["H", 0.3333, 0.5, 0.321], ["H", 0.5, 0.8333, 0.321], ["H", 0.6667, 0.6667, 0.321], ["H", 0.6667, 0.1667, 0.321], ["H", 0.8333, 0.5, 0.321], ["H", 0.0, 0.8333, 0.321], ["H", 1.0, 0.3333, 0.321], ["Ga", 0.9993, 0.5005, 0.9997], ["Ga", 0.1667, 0.8337, 0.0065], ["Ga", 0.0009, 0.0011, 0.9988], ["Ga", 0.1646, 0.3299, 0.9986], ["Ga", 0.3318, 0.6663, 0.9972], ["Ga", 0.3323, 0.1674, 0.9985], ["Ga", 0.4967, 0.5004, 0.007], ["Ga", 0.6641, 0.8339, 0.9984], ["Ga", 0.5008, 0.9971, 0.999], ["Ga", 0.6658, 0.3318, 0.9991], ["Ga", 0.8297, 0.6622, 0.9976], ["Ga", 0.8336, 0.1682, 0.0022], ["N", 0.1655, 0.6657, 0.0129], ["N", 0.3356, 0.0009, 0.0126], ["N", 0.167, 0.1639, 0.0134], ["N", 0.3296, 0.5003, 0.0131], ["N", 0.4981, 0.8321, 0.0127], ["N", 0.4996, 0.3334, 0.013], ["N", 0.6661, 0.6687, 0.0126], ["N", 0.833, 0.9981, 0.0122], ["N", 0.6625, 0.1638, 0.0134], ["N", 0.8317, 0.4986, 0.0128], ["N", 0.997, 0.8313, 0.0122], ["N", 0.0022, 0.3363, 0.0134], ["Ga", 0.1666, 0.6646, 0.0523], ["Ga", 0.3358, 0.002, 0.0523], ["Ga", 0.1667, 0.1664, 0.0517], ["Ga", 0.3305, 0.4999, 0.0523], ["Ga", 0.4998, 0.8333, 0.0514], ["Ga", 0.5002, 0.3317, 0.0524], ["Ga", 0.6685, 0.6691, 0.0522], ["Ga", 0.8333, 0.9995, 0.0515], ["Ga", 0.6658, 0.1661, 0.052], ["Ga", 0.8331, 0.4997, 0.0515], ["Ga", 0.9978, 0.8334, 0.052], ["Ga", 0.0009, 0.334, 0.052], ["N", 0.0, 0.5, 0.0649], ["N", 0.1667, 0.8333, 0.0649], ["N", 0.0, 0.0, 0.0649], ["N", 0.1667, 0.3333, 0.0649], ["N", 0.3333, 0.6667, 0.0649], ["N", 0.3333, 0.1667, 0.0649], ["N", 0.5, 0.5, 0.0649], ["N", 0.6667, 0.8333, 0.0649], ["N", 0.5, 0.0, 0.0649], ["N", 0.6667, 0.3333, 0.0649], ["N", 0.8333, 0.6667, 0.0649], ["N", 0.8333, 0.1667, 0.0649], ["Ga", 0.0, 0.5, 0.1041], ["Ga", 0.1667, 0.8333, 0.1041], ["Ga", 0.0, 0.0, 0.1041], ["Ga", 0.1667, 0.3333, 0.1041], ["Ga", 0.3333, 0.6667, 0.1041], ["Ga", 0.3333, 0.1667, 0.1041], ["Ga", 0.5, 0.5, 0.1041], ["Ga", 0.6667, 0.8333, 0.1041], ["Ga", 0.5, 0.0, 0.1041], ["Ga", 0.6667, 0.3333, 0.1041], ["Ga", 0.8333, 0.6667, 0.1041], ["Ga", 0.8333, 0.1667, 0.1041], ["N", 0.1667, 0.6667, 0.117], ["N", 0.3333, 1.0, 0.117], ["N", 0.1667, 0.1667, 0.117], ["N", 0.3333, 0.5, 0.117], ["N", 0.5, 0.8333, 0.117], ["N", 0.5, 0.3333, 0.117], ["N", 0.6667, 0.6667, 0.117], ["N", 0.8333, 1.0, 0.117], ["N", 0.6667, 0.1667, 0.117], ["N", 0.8333, 0.5, 0.117], ["N", 0.0, 0.8333, 0.117], ["N", 1.0, 0.3333, 0.117], ["Ga", 0.1667, 0.6667, 0.1562], ["Ga", 0.3333, 1.0, 0.1562], ["Ga", 0.1667, 0.1667, 0.1562], ["Ga", 0.3333, 0.5, 0.1562], ["Ga", 0.5, 0.8333, 0.1562], ["Ga", 0.5, 0.3333, 0.1562], ["Ga", 0.6667, 0.6667, 0.1562], ["Ga", 0.8333, 1.0, 0.1562], ["Ga", 0.6667, 0.1667, 0.1562], ["Ga", 0.8333, 0.5, 0.1562], ["Ga", 0.0, 0.8333, 0.1562], ["Ga", 1.0, 0.3333, 0.1562], ["N", 0.0, 0.5, 0.169], ["N", 0.1667, 0.8333, 0.169], ["N", 0.0, 0.0, 0.169], ["N", 0.1667, 0.3333, 0.169], ["N", 0.3333, 0.6667, 0.169], ["N", 0.3333, 0.1667, 0.169], ["N", 0.5, 0.5, 0.169], ["N", 0.6667, 0.8333, 0.169], ["N", 0.5, 0.0, 0.169], ["N", 0.6667, 0.3333, 0.169], ["N", 0.8333, 0.6667, 0.169], ["N", 0.8333, 0.1667, 0.169], ["Ga", 0.0, 0.5, 0.2083], ["Ga", 0.1667, 0.8333, 0.2083], ["Ga", 0.0, 0.0, 0.2083], ["Ga", 0.1667, 0.3333, 0.2083], ["Ga", 0.3333, 0.6667, 0.2083], ["Ga", 0.3333, 0.1667, 0.2083], ["Ga", 0.5, 0.5, 0.2083], ["Ga", 0.6667, 0.8333, 0.2083], ["Ga", 0.5, 0.0, 0.2083], ["Ga", 0.6667, 0.3333, 0.2083], ["Ga", 0.8333, 0.6667, 0.2083], ["Ga", 0.8333, 0.1667, 0.2083], ["N", 0.1667, 0.6667, 0.2211], ["N", 0.3333, 1.0, 0.2211], ["N", 0.1667, 0.1667, 0.2211], ["N", 0.3333, 0.5, 0.2211], ["N", 0.5, 0.8333, 0.2211], ["N", 0.5, 0.3333, 0.2211], ["N", 0.6667, 0.6667, 0.2211], ["N", 0.8333, 1.0, 0.2211], ["N", 0.6667, 0.1667, 0.2211], ["N", 0.8333, 0.5, 0.2211], ["N", 0.0, 0.8333, 0.2211], ["N", 1.0, 0.3333, 0.2211], ["H", 0.3333, 1.0, 0.2416], ["H", 0.1667, 0.1667, 0.2416], ["H", 0.3333, 0.5, 0.2416], ["H", 0.5, 0.8333, 0.2416], ["H", 0.6667, 0.6667, 0.2416], ["H", 0.6667, 0.1667, 0.2416], ["H", 0.8333, 0.5, 0.2416], ["H", 0.0, 0.8333, 0.2416], ["H", 1.0, 0.3333, 0.2416], ["N", 0.1532, 0.8265, 0.6019], ["O", 0.9549, 0.6416, 0.6524], ["Ti", 0.4962, 0.1567, 0.9461], ["N", 0.6883, 0.1548, 0.6564], ["O", 0.9909, 0.4994, 0.9622], ["O", 0.618, 0.5348, 0.813], ["Sr", 0.1862, 0.8676, 0.6814], ["O", 0.4253, 0.722, 0.7181], ["O", 0.2459, 0.5115, 0.8803], ["O", 0.016, 0.0091, 0.962], ["Sr", 0.3778, 0.2781, 0.8822], ["N", 0.6856, 0.3097, 0.8562], ["Sr", 0.4546, 0.6904, 0.6737], ["O", 0.3564, 0.5579, 0.7612], ["O", 0.4989, 0.8678, 0.7787], ["Sr", 0.4064, 0.952, 0.8811], ["Sr", 0.5893, 0.0902, 0.7561], ["O", 0.4868, 0.9732, 0.5998], ["Sr", 0.1117, 0.3244, 0.8473], ["Ti", 0.2581, 0.597, 0.7305], ["Ti", 0.5243, 0.849, 0.813], ["Ti", 0.8995, 0.1539, 0.7337], ["O", 0.1359, 0.4103, 0.8007], ["O", 0.8695, 0.5616, 0.7781], ["Ti", 0.7008, 0.1538, 0.8452], ["N", 0.8416, 0.8948, 0.5928], ["O", 0.1438, 0.3189, 0.6012], ["N", 0.6382, 0.2959, 0.7873], ["Ti", 0.9654, 0.9355, 0.7395], ["Sr", 0.8946, 0.3635, 0.7916], ["O", 0.3574, 0.1251, 0.7627], ["Ti", 0.0234, 0.5365, 0.6715], ["N", 0.5304, 0.5213, 0.6016], ["N", 0.523, 0.1939, 0.9102], ["O", 0.7686, 0.9964, 0.7493], ["N", 0.1716, 0.3103, 0.9623], ["Ti", 0.121, 0.9482, 0.8409], ["O", 0.8355, 0.1896, 0.966], ["Sr", 0.788, 0.5727, 0.853], ["Sr", 0.9209, 0.0279, 0.8015], ["N", 0.3408, 0.1627, 0.9607], ["O", 0.7066, 0.825, 0.6602], ["N", 0.6592, 0.3151, 0.9612], ["Sr", 0.908, 0.5206, 0.7323], ["O", 0.8568, 0.4046, 0.6868], ["Ti", 0.2175, 0.5491, 0.6255], ["O", 0.2191, 0.4346, 0.7155], ["N", 0.7105, 0.1096, 0.8801], ["N", 0.3914, 0.6531, 0.8186], ["Sr", 0.6228, 0.5016, 0.9341], ["Sr", 0.0722, 0.7846, 0.7853], ["O", 0.8733, 0.8699, 0.9072], ["Sr", 0.5525, 0.2478, 0.6873], ["Ti", 0.176, 0.1652, 0.9479], ["Ti", 0.4795, 0.5447, 0.8324], ["Ti", 0.6754, 0.4711, 0.7816], ["O", 0.8402, 0.8411, 0.7113], ["Sr", 0.7315, 0.8846, 0.8682], ["N", 0.8584, 0.2832, 0.7436], ["Sr", 0.1745, 0.4698, 0.9293], ["O", 0.9384, 0.1417, 0.6393], ["N", 0.2216, 0.6911, 0.6459], ["Sr", 0.0822, 0.0213, 0.6206], ["Ti", 0.4265, 0.6043, 0.8913], ["O", 0.7836, 0.489, 0.9028], ["Sr", 0.6115, 0.7406, 0.7536], ["Ti", 0.0454, 0.9828, 0.8934], ["Ti", 0.9776, 0.2898, 0.6169], ["Ti", 0.2972, 0.0607, 0.7305], ["Sr", 0.9692, 0.7018, 0.9265], ["N", 0.5097, 0.3693, 0.6484], ["O", 0.4136, 0.477, 0.9157], ["O", 0.3199, 0.4819, 0.6443], ["Ti", 0.3163, 0.8536, 0.62], ["O", 0.134, 0.8849, 0.8971], ["O", 0.6916, 0.8651, 0.8188], ["N", 0.005, 0.0083, 0.858], ["N", 0.5616, 0.6121, 0.8657], ["Ti", 0.8549, 0.235, 0.6708], ["O", 0.1133, 0.902, 0.7306], ["Sr", 0.5499, 0.1949, 0.6215], ["O", 0.4185, 0.0241, 0.7139], ["O", 0.5227, 0.9926, 0.8338], ["Ti", 0.4796, 0.8124, 0.9452], ["O", 0.5933, 0.4939, 0.7509], ["O", 0.3006, 0.0585, 0.8547], ["O", 0.8151, 0.1983, 0.5966], ["O", 0.3187, 0.2052, 0.709], ["O", 0.8127, 0.6553, 0.9622], ["O", 0.1427, 0.1627, 0.9107], ["O", 0.4929, 0.9907, 0.9605], ["O", 0.1421, 0.0148, 0.8073], ["Ti", 0.7085, 0.284, 0.8925], ["Ti", 0.8667, 0.9431, 0.6808], ["Sr", 0.3278, 0.3382, 0.75], ["O", 0.8925, 0.8409, 0.7687], ["Sr", 0.7039, 0.9754, 0.6235], ["N", 0.8972, 0.1176, 0.6945], ["O", 0.0543, 0.1279, 0.7469], ["O", 0.3381, 0.6833, 0.6005], ["O", 0.1653, 0.628, 0.7628], ["N", 0.0357, 0.4996, 0.6021], ["Sr", 0.7162, 0.6261, 0.6357], ["Sr", 0.8233, 0.0291, 0.9325], ["Sr", 0.4155, 0.1841, 0.8134], ["O", 0.8652, 0.1953, 0.8268], ["O", 0.0367, 0.9767, 0.668], ["O", 0.3439, 0.9857, 0.6438], ["O", 0.8761, 0.3084, 0.9168], ["N", 0.3252, 0.6708, 0.9603], ["N", 0.4824, 0.7858, 0.9083], ["Sr", 0.1737, 0.2671, 0.6804], ["O", 0.1259, 0.6247, 0.7028], ["N", 0.0331, 0.3993, 0.6511], ["Ti", 0.263, 0.5769, 0.789], ["O", 0.6471, 0.8414, 0.9619], ["Ti", 0.8376, 0.3382, 0.9496], ["Ti", 0.401, 0.3822, 0.6227], ["Ti", 0.0132, 0.6468, 0.6165], ["O", 0.8607, 0.6264, 0.599], ["O", 0.3341, 0.2013, 0.6016], ["O", 0.03, 0.7589, 0.8347], ["O", 0.3502, 0.3597, 0.8371]]}, "definitions": "The barrier for holes is the channel's valence edge less the insulator's, and that for electrons is the insulator's conduction edge less the channel's. By our own rule, the glass's valence edge passes over one filled level for every 20 anions, which in oxides usually puts it 0.2 to 0.7 eV under the highest, and with nitrogen can put it further. Its conduction edge passes over up to as many empty levels that are spread over fewer than ten atoms.", "run_times": ["r²SCAN and HSE06 on the channel's crystal (4 atoms): 11 s on 16 vCPUs (Intel Xeon).", "melt, quench and vibrations of the glass with PET-MAD, 6 runs (106 atoms): 2,241 to 2,331 s each on 4 vCPUs (AMD EPYC).", "r²SCAN relaxation of the glass in the DFT code, 6 runs (106 atoms): 180 to 660 s each on 16 vCPUs (AMD EPYC, Intel Xeon).", "levels of the glass in the DFT code, once with HSE06 and twice with dielectric-dependent PBE0, 6 runs (106 atoms): 313 to 678 s each on 16 vCPUs (AMD EPYC, Intel Xeon).", "melt and quench of the insulator on the channel with PET-MAD, 10 runs (291 atoms): 719 to 1,641 s each on 16 vCPUs (AMD EPYC, Intel Xeon).", "r²SCAN relaxation of the stack in the DFT code, 10 runs (381 atoms): 580 to 1,296 s each on 16 vCPUs (AMD EPYC, Intel Xeon)."]}